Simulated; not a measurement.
{"formula": "Ba2CuSi2O7", "space_group": "P-42_1m", "property": "infrared spectrum", "method": {"name": "r²SCAN, from the harmonic vibrations at Γ and the Born charges, with those charges from Berry phases, and with the electronic permittivity in HSE06", "program": "dft", "known_error": "In our tests of r²SCAN on 200 measured infrared and Raman lines of 41 crystals, half of the frequencies were within 1.6% and nine in ten within 7%, soft ones worst, but no intensity was compared with a measurement; none of those tests was on a magnet."}, "notes": ["In our tests HSE06's electronic permittivity was 5% below the measured one in MnO, and 7 to 25% below PBEsol+U's in four oxides.", "By symmetry, the optical modes are 10A1 + 7B1, seen in Raman spectra alone; 10B2 + 18E, seen in both Raman and infrared spectra; and 6A2, seen in neither.", "Only a few kinds of bond are examined in naming a mode's motion, so it may also stretch others.", "The lines are at their harmonic, transverse frequencies. Stability away from Γ wasn't calculated. Intensities are areas, averaged over directions and for a mole of the formula as it's written. A relative one has the largest as 100, and is null where symmetry forbids the line. Brackets give the direction of the field that is absorbed. Only the main shares of the kinetic energy are given.", "The remaining notes are on the crystal's structure and ground state.", "r²SCAN can choose the wrong magnetic order, or give one to a crystal that really has none."], "caution": "The crystal's structure or ground state is in some doubt; see the notes after the results.", "values": {"infrared_active_lines": 28, "strongest_line_cm-1": 886, "its_intensity_km_per_mol": 2196, "total_intensity_km_per_mol": 8023, "highest_polar_longitudinal_frequency_cm-1": 1046, "lines": [{"frequency_cm-1": 58, "symmetry": "B1", "relative_intensity": null, "raman_active": true, "kinetic_energy": "Ba 96%"}, {"frequency_cm-1": 73, "symmetry": "E (⊥ c)", "relative_intensity": 0, "raman_active": true, "kinetic_energy": "Ba 67%, O 24%"}, {"frequency_cm-1": 92, "symmetry": "A1", "relative_intensity": null, "raman_active": true, "kinetic_energy": "Ba 99%"}, {"frequency_cm-1": 96, "symmetry": "E (⊥ c)", "relative_intensity": 4, "raman_active": true, "kinetic_energy": "Ba 70%"}, {"frequency_cm-1": 100, "symmetry": "A2", "relative_intensity": null, "raman_active": false, "kinetic_energy": "Ba 98%"}, {"frequency_cm-1": 103, "symmetry": "B1", "relative_intensity": null, "raman_active": true, "kinetic_energy": "Cu 92%"}, {"frequency_cm-1": 109, "symmetry": "A1", "relative_intensity": null, "raman_active": true, "kinetic_energy": "Ba 92%"}, {"frequency_cm-1": 110, "symmetry": "E (⊥ c)", "relative_intensity": 2, "raman_active": true, "kinetic_energy": "Ba 46%, O 33%, Cu 19%"}, {"frequency_cm-1": 117, "symmetry": "B2 (∥ c)", "relative_intensity": 0, "raman_active": true, "kinetic_energy": "Cu 76%, Ba 21%"}, {"frequency_cm-1": 132, "symmetry": "A2", "relative_intensity": null, "raman_active": false, "kinetic_energy": "O 84%, Si 15%", "motion": "turns Si₂O₇ groups"}, {"frequency_cm-1": 135, "symmetry": "E (⊥ c)", "relative_intensity": 0, "raman_active": true, "kinetic_energy": "Ba 47%, O 25%, Cu 23%"}, {"frequency_cm-1": 153, "symmetry": "B2 (∥ c)", "relative_intensity": 6, "raman_active": true, "kinetic_energy": "Ba 81%"}, {"frequency_cm-1": 157, "symmetry": "B1", "relative_intensity": null, "raman_active": true, "kinetic_energy": "O 78%, Si 16%"}, {"frequency_cm-1": 167, "symmetry": "B2 (∥ c)", "relative_intensity": 14, "raman_active": true, "kinetic_energy": "Ba 40%, O 35%"}, {"frequency_cm-1": 178, "symmetry": "A1", "relative_intensity": null, "raman_active": true, "kinetic_energy": "O 66%, Si 33%", "motion": "shifts Si₂O₇ groups"}, {"frequency_cm-1": 179, "symmetry": "E (⊥ c)", "relative_intensity": 3, "raman_active": true, "kinetic_energy": "O 80%, Si 16%"}, {"frequency_cm-1": 189, "symmetry": "E (⊥ c)", "relative_intensity": 7, "raman_active": true, "kinetic_energy": "O 54%, Si 31%", "motion": "shifts Si₂O₇ groups"}, {"frequency_cm-1": 203, "symmetry": "E (⊥ c)", "relative_intensity": 3, "raman_active": true, "kinetic_energy": "O 62%, Cu 28%"}, {"frequency_cm-1": 219, "symmetry": "A2", "relative_intensity": null, "raman_active": false, "kinetic_energy": "O 98%", "motion": "bends Si₂O₇ groups"}, {"frequency_cm-1": 240, "symmetry": "A1", "relative_intensity": null, "raman_active": true, "kinetic_energy": "O 84%", "motion": "bends Si₂O₇ groups"}, {"frequency_cm-1": 242, "symmetry": "E (⊥ c)", "relative_intensity": 11, "raman_active": true, "kinetic_energy": "Cu 56%, O 34%"}, {"frequency_cm-1": 257, "symmetry": "B1", "relative_intensity": null, "raman_active": true, "kinetic_energy": "O 97%", "motion": "bends Si₂O₇ groups"}, {"frequency_cm-1": 267, "symmetry": "A1", "relative_intensity": null, "raman_active": true, "kinetic_energy": "O 94%", "motion": "bends Si₂O₇ groups"}, {"frequency_cm-1": 272, "symmetry": "B2 (∥ c)", "relative_intensity": 0, "raman_active": true, "kinetic_energy": "O 90%", "motion": "bends Si₂O₇ groups"}, {"frequency_cm-1": 306, "symmetry": "E (⊥ c)", "relative_intensity": 14, "raman_active": true, "kinetic_energy": "O 74%, Cu 22%"}, {"frequency_cm-1": 318, "symmetry": "E (⊥ c)", "relative_intensity": 0, "raman_active": true, "kinetic_energy": "O 90%", "motion": "bends Si₂O₇ groups"}, {"frequency_cm-1": 338, "symmetry": "B1", "relative_intensity": null, "raman_active": true, "kinetic_energy": "O 93%", "motion": "bends Si₂O₇ groups"}, {"frequency_cm-1": 338, "symmetry": "B2 (∥ c)", "relative_intensity": 0, "raman_active": true, "kinetic_energy": "O 85%", "motion": "bends Si₂O₇ groups"}, {"frequency_cm-1": 385, "symmetry": "E (⊥ c)", "relative_intensity": 26, "raman_active": true, "kinetic_energy": "O 94%", "motion": "bends Si₂O₇ groups"}, {"frequency_cm-1": 412, "symmetry": "A2", "relative_intensity": null, "raman_active": false, "kinetic_energy": "O 88%", "motion": "bends Si₂O₇ groups"}, {"frequency_cm-1": 440, "symmetry": "B2 (∥ c)", "relative_intensity": 3, "raman_active": true, "kinetic_energy": "O 94%", "motion": "bends Si₂O₇ groups"}, {"frequency_cm-1": 442, "symmetry": "B1", "relative_intensity": null, "raman_active": true, "kinetic_energy": "O 61%, Si 38%", "motion": "bends Si₂O₇ groups"}, {"frequency_cm-1": 446, "symmetry": "A2", "relative_intensity": null, "raman_active": false, "kinetic_energy": "O 67%, Si 32%", "motion": "bends Si₂O₇ groups"}, {"frequency_cm-1": 450, "symmetry": "A1", "relative_intensity": null, "raman_active": true, "kinetic_energy": "O 99%", "motion": "bends Si₂O₇ groups"}, {"frequency_cm-1": 456, "symmetry": "E (⊥ c)", "relative_intensity": 33, "raman_active": true, "kinetic_energy": "O 60%, Si 38%", "motion": "bends Si₂O₇ groups"}, {"frequency_cm-1": 511, "symmetry": "E (⊥ c)", "relative_intensity": 0, "raman_active": true, "kinetic_energy": "O 76%, Si 22%", "motion": "bends Si₂O₇ groups"}, {"frequency_cm-1": 529, "symmetry": "E (⊥ c)", "relative_intensity": 0, "raman_active": true, "kinetic_energy": "O 76%, Si 19%", "motion": "bends Si₂O₇ groups"}, {"frequency_cm-1": 556, "symmetry": "B2 (∥ c)", "relative_intensity": 10, "raman_active": true, "kinetic_energy": "O 80%, Si 19%", "motion": "bends Si₂O₇ groups"}, {"frequency_cm-1": 559, "symmetry": "A1", "relative_intensity": null, "raman_active": true, "kinetic_energy": "O 69%, Si 31%", "motion": "bends Si₂O₇ groups"}, {"frequency_cm-1": 631, "symmetry": "A1", "relative_intensity": null, "raman_active": true, "kinetic_energy": "Si 55%, O 44%", "motion": "stretches Si–O symmetrically"}, {"frequency_cm-1": 645, "symmetry": "B2 (∥ c)", "relative_intensity": 3, "raman_active": true, "kinetic_energy": "Si 55%, O 45%", "motion": "stretches Si–O symmetrically"}, {"frequency_cm-1": 823, "symmetry": "E (⊥ c)", "relative_intensity": 39, "raman_active": true, "kinetic_energy": "O 84%, Si 16%", "motion": "stretches Si–O"}, {"frequency_cm-1": 886, "symmetry": "E (⊥ c)", "relative_intensity": 100, "raman_active": true, "kinetic_energy": "O 55%, Si 45%", "motion": "stretches Si–O antisymmetrically"}, {"frequency_cm-1": 896, "symmetry": "B1", "relative_intensity": null, "raman_active": true, "kinetic_energy": "O 60%, Si 40%", "motion": "stretches Si–O antisymmetrically"}, {"frequency_cm-1": 899, "symmetry": "B2 (∥ c)", "relative_intensity": 3, "raman_active": true, "kinetic_energy": "O 78%, Si 22%", "motion": "stretches Si–O symmetrically"}, {"frequency_cm-1": 904, "symmetry": "A1", "relative_intensity": null, "raman_active": true, "kinetic_energy": "O 81%, Si 19%", "motion": "stretches Si–O symmetrically"}, {"frequency_cm-1": 945, "symmetry": "E (⊥ c)", "relative_intensity": 23, "raman_active": true, "kinetic_energy": "O 80%, Si 20%", "motion": "stretches Si–O antisymmetrically"}, {"frequency_cm-1": 975, "symmetry": "A2", "relative_intensity": null, "raman_active": false, "kinetic_energy": "O 60%, Si 40%", "motion": "stretches Si–O antisymmetrically"}, {"frequency_cm-1": 976, "symmetry": "B2 (∥ c)", "relative_intensity": 59, "raman_active": true, "kinetic_energy": "O 53%, Si 47%", "motion": "stretches Si–O antisymmetrically"}, {"frequency_cm-1": 977, "symmetry": "E (⊥ c)", "relative_intensity": 1, "raman_active": true, "kinetic_energy": "O 64%, Si 36%", "motion": "stretches Si–O antisymmetrically"}, {"frequency_cm-1": 994, "symmetry": "A1", "relative_intensity": null, "raman_active": true, "kinetic_energy": "O 55%, Si 45%", "motion": "stretches Si–O antisymmetrically"}]}, "structure": {"cell": {"a": 8.331, "c": 5.28}, "sites": [["Ba", "4e", 0.1671, 0.6671, 0.4918], ["Cu", "2a", 0, 0, 0], ["Si", "4e", 0.3658, 0.8658, 0.0235], ["O", "2c", 0, 0.5, 0.8716], ["O", "4e", 0.3662, 0.8662, 0.72], ["O", "8f", 0.0788, 0.1974, 0.846]], "relaxed_in": "r²SCAN", "starting_structure": "a measured one from the Crystallography Open Database"}, "ground_state": {"method": "r²SCAN", "program": "dft", "energy_above_hull_meV_per_atom": 25, "magnetic_order": "antiferromagnetic"}, "notes_on_the_results": {"notes": ["The Born charges, as means over directions and each element's atoms, are 2.67 for Ba, 2.04 for Cu, 3.19 for Si and −1.97 for O. A line's dipole needn't follow from the mean Born charges, since their principal values run from 1.13 to 2.50 for Cu and from −3.13 to −1.39 for O.", "The remaining notes are on the crystal's structure and ground state.", "Without a U, the gap in r²SCAN of a compound with moments on an open d shell can be several times too narrow."]}, "run_times": {"this_property": ["r²SCAN finite-difference Γ-point phonons with their ground state (24 atoms, 54 k-points, spin-polarised): 28 min on 16 vCPUs (AMD EPYC).", "r²SCAN single point with Berry-phase polarisation, 24 runs (24 atoms, 96 k-points, spin-polarised): 1.7 to 4.9 min each on 16 vCPUs, summing to 62 min.", "HSE06 single point (24 atoms, 16 k-points, spin-polarised): 63 s on 16 vCPUs (AMD EPYC).", "HSE06 DFPT permittivity and Born charges with their ground state (24 atoms, 16 k-points, spin-polarised): 10 min on 32 vCPUs (AMD EPYC).", "Together these used 30 vCPU-hours."]}}